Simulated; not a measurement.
{"formula": "Na2HgCdBr6", "space_group": "R3", "property": "relaxed structure and formation energy", "method": {"name": "r²SCAN+rVV10", "program": "dft"}, "notes": ["A learned potential took the relaxation's first steps, and DFT finished it. No distortion of lower symmetry was looked for, except any that an order of spins or orbitals brings, so the crystal may be unstable against one.", "The values with spin–orbit coupling rest on a further run, with no atom moved. All the others leave it out.", "The hull is built from a list of measured and predicted phases of these elements, in the same method. Most of those were relaxed by a learned potential and then loosely by DFT, which in a few left the potential's cell as it was.", "A label such as Na1 counts that element's sites, in the structure's order.", "The formation energy is relative to bcc Na, solid Hg, hcp Cd and solid Br₂.", "Our list of phases has no other structure of this formula, so none was compared.", "The gap of a halide in r²SCAN+rVV10 is typically 25 to 35% too narrow, by our tests."], "values": {"formation_energy_eV_per_atom": -1.152, "energy_above_hull_meV_per_atom": 45, "cohesive_energy_eV_per_atom": 2.47, "band_gap_eV": 1.87, "gap_is_direct": false, "least_direct_gap_eV": 1.88, "density_g_per_cm3": 4.88, "volume_Å3_per_atom": 28.52, "magnetic_order": "none", "formation_energy_with_spin_orbit_eV_per_atom": -1.146, "band_gap_with_spin_orbit_eV": 1.82, "least_direct_gap_with_spin_orbit_eV": 1.83, "dimensions_of_bonding": 3, "is_polar": true, "nearest_neighbours_Å": {"Cd–Br": 2.72, "Hg–Br": 2.75, "Na–Br": 2.87}, "neighbours": {"Na1": "6 Br (3 at 2.88 and 3 at 2.95 Å) [NaBr₆ octahedron, angles 82 to 103°]", "Na2": "6 Br (3 at 2.87 and 3 at 2.97 Å) [NaBr₆ octahedron, angles 80 to 104°]", "Hg": "6 Br (3 at 2.75 and 3 at 2.92 Å) [HgBr₆ octahedron, angles 83 to 99°]", "Cd": "6 Br (3 at 2.72 and 3 at 2.85 Å) [CdBr₆ octahedron, angles 84 to 98°]", "Br1": "1 Cd at 2.72 Å, 2 Na at 2.87 and 2.95 Å and 1 Hg at 2.92 Å", "Br2": "1 Hg at 2.75 Å, 1 Cd at 2.85 Å and 2 Na at 2.88 and 2.97 Å"}, "shortest_distances_of_other_pairs_Å": {"Na–Hg": 3.81, "Na–Cd": 3.82}, "lowest_mixture_of_other_formulas": [{"formula": "NaBr", "space_group": "Fm-3m", "share_of_atoms": 0.4, "formation_energy_eV_per_atom": -1.8, "structure_is_from": "the Materials Project"}, {"formula": "CdBr2", "space_group": "P6_3mc", "share_of_atoms": 0.3, "formation_energy_eV_per_atom": -1.048, "structure_is_from": "the Materials Project"}, {"formula": "HgBr2", "space_group": "Cmc2_1", "share_of_atoms": 0.3, "formation_energy_eV_per_atom": -0.542, "structure_is_from": "the Materials Project"}], "energy_above_that_mixture_meV_per_atom": 45}, "structure": {"cell": {"a": 7.192, "c": 19.102}, "sites": [["Na", "3a", 0, 0, 0], ["Na", "3a", 0, 0, 0.4966], ["Hg", "3a", 0, 0, 0.1996], ["Cd", "3a", 0, 0, 0.6968], ["Br", "9b", 0.0356, 0.6907, 0.7675], ["Br", "9b", 0.0369, 0.353, 0.268]], "relaxed_in": "r²SCAN+rVV10", "before_relaxation": {"source": "a calculated one from the Alexandria database", "space_group": "R3", "cell": {"a": 7.366, "c": 19.401}, "sites": [["Na", "3a", 0, 0, 0], ["Na", "3a", 0, 0, 0.4967], ["Hg", "3a", 0, 0, 0.2039], ["Cd", "3a", 0, 0, 0.7017], ["Br", "9b", 0.0416, 0.6945, 0.7696], ["Br", "9b", 0.0435, 0.3549, 0.2705]]}}, "notes_on_the_results": {"notes": ["Through its 6 Br, Na1 shares a face with 1 Hg, edges with 3 Cd, and corners with 6 Na (Na–Br–Na 126 to 129°) and 3 Hg. Through its 6 Br, Na2 shares a face with 1 Cd, edges with 3 Hg, and corners with 6 Na (Na–Br–Na 126 to 129°) and 3 Cd. Through its 6 Br, Hg shares a face with 1 Na, edges with 3 Na, and corners with 3 Na and 6 Cd. Through its 6 Br, Cd shares a face with 1 Na, edges with 3 Na, and corners with 3 Na and 6 Hg.", "No moments survive from a start with parallel spins.", "The band gap is indirect, from the zone-boundary point k = (0, 0.5, 1) to Γ. The least direct gap lies at Γ. Here k is in the reciprocal axes of the conventional cell."], "on_the_method": {"known_error": "On compounds with a large volume per atom in our tests, it missed measured formation enthalpies by 0.06 eV per atom and volumes by 1.7% on average. Its competing phases and elements may have used any of our builds. Put on one zero, their energies agreed within 0.13 meV per atom in nine of ten, but about one magnetic run in fifty ended in another state."}}, "run_times": {"relaxation_and_ground_state": ["The learned potential PET-MAD, first guess at the structure, which DFT may not use (10 atoms): 15 s on 4 vCPUs (AMD EPYC).", "r²SCAN+rVV10 single point, 3 runs (10 atoms): from 10 s (25 k-points) to 23 s (162 k-points) on 4 vCPUs (Intel Xeon), summing to 52 s.", "r²SCAN+rVV10 relaxation (10 atoms, 50 k-points, 6 steps): 9 s on 16 vCPUs (Intel Xeon).", "r²SCAN+rVV10 single point with band energies, 2 runs (10 atoms, 50 k-points): 17 s (bands at 18 k-points) and 20 s (bands at 41 k-points) on 4 vCPUs (Intel Xeon).", "r²SCAN+rVV10+SOC single point with band energies (10 atoms, 25 k-points, bands at 8 k-points): 12 s on 16 vCPUs (Intel Xeon).", "Together these used 13 vCPU-minutes."]}}